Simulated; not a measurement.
{"formula": "AgTeO4", "space_group": "Cccm", "property": "electric field gradients and quadrupole couplings", "method": {"name": "r²SCAN", "program": "dft", "known_error": "In our tests on 74 crystals, none a known magnet or with a U, 83 quadrupole couplings lay typically 10% from the measured ones, but small ones can be far off, and in four salts with nearly degenerate d orbitals Fe's Mössbauer splittings were mostly 1.6 to 3 times too large."}, "notes": ["The gradients are for atoms at rest. Vzz is the tensor's principal value of largest size. A coupling is the size of eQVzz/h, for the isotope's tabulated quadrupole moment Q (Stone, IAEA, INDC(NDS)-0833, 2021). A site's number counts its element's sites in the structure's order.", "Spin–orbit coupling is left out, which can move the gradients at and beside Te. In our tests it moved some heavy elements' by next to nothing, and Bi's in Bi₂Se₃ by over half.", "The gradients are those of the magnetic state, whose order, uneven filling of the orbitals or slight distortion can give a site a gradient or an asymmetry that the structure's symmetry forbids. Where it makes a site's atoms differ, the largest is given. An NQR line leaves out the hyperfine field of that order, which would split it.", "The remaining notes are on the crystal's structure and ground state.", "r²SCAN can choose the wrong magnetic order, or give one to a crystal that really has none."], "caution": "Some of these results are doubtful; see the notes after them.", "structure": {"cell": {"a": 5.388, "b": 10.87, "c": 5.956}, "sites": [["Ag", "4e", 0.25, 0.25, 0], ["Te", "4a", 0, 0, 0.25], ["O", "8h", 0, 0.1756, 0.25], ["O", "8l", 0.2402, 0.0056, 0]], "relaxed_in": "r²SCAN", "starting_structure": "a calculated one from the Alexandria database"}, "values": {"sites": {"Ag": {"Vzz_1e21_V_per_m2": -3.68, "asymmetry": 0.51}, "Te": {"Vzz_1e21_V_per_m2": -14.6, "asymmetry": 0.97}, "O1": {"Vzz_1e21_V_per_m2": -15.1, "asymmetry": 0.42, "Vzz_axis": "at 90° to its shortest bond (to Te)", "isotope": "17O", "quadrupole_coupling_size_MHz": 9.37, "highest_NQR_line_MHz": 2.72}, "O2": {"Vzz_1e21_V_per_m2": 11.9, "asymmetry": 0.99, "isotope": "17O", "quadrupole_coupling_size_MHz": 7.35, "highest_NQR_line_MHz": 1.95}}}, "ground_state": {"method": "r²SCAN", "program": "dft", "energy_above_hull_meV_per_atom": 80, "magnetic_order": "antiferromagnetic"}, "notes_on_the_results": {"notes": ["By Löwdin's projections, O1's p orbital along the axis of Vzz holds 1.91 electrons, and the two across it 1.55 each on average; O2's p orbital along the axis of Vzz holds 1.46 electrons, and the two across it 1.77 each on average. These counts move charge from anions to cations, so they compare only between sites with like neighbours, and to about 0.03 electron. In our tests such counts followed large changes of a gradient, but not always those of about 10%.", "Where the asymmetry is near 1, Vzz's sign and axis say little.", "The remaining notes are on the crystal's structure and ground state.", "The crystal's relaxation began in space group P2/m with 12 atoms in the primitive cell, and ended within 0.03 Å of the higher symmetry of space group Cccm.", "The crystal lies 80 meV per atom above another structure of this formula, one built by analogy with a form of AgNpO₄, in space group P2_1/c.", "Without a U, the gap in r²SCAN of a compound with moments on an open d shell can be several times too narrow."]}, "run_times": {"this_property": ["r²SCAN single point with electric field gradients (12 atoms, 240 k-points, spin-polarised): 23 s on 16 vCPUs (AMD EPYC).", "r²SCAN single point (12 atoms, 240 k-points, spin-polarised): 31 s on 16 vCPUs (AMD EPYC).", "Together these used 14 vCPU-minutes."]}}